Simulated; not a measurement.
{"formula": "Zr2Ru3Sb2", "space_group": "R3m", "property": "phonon spectrum", "method": {"name": "harmonic phonons by finite displacements in r²SCAN", "program": "The DFT code for the forces and phonopy 4.13 for the interpolation, with our own scripts for the force constants and sums", "known_error": "In our tests of r²SCAN on insulators without moments, the highest optical frequency at Γ, without any longitudinal shift, was typically 1.3% from the measured one (91 crystals) and the entropy at 298 K 1.2% (62), with nine in ten within about 6 and 4%, but one soft polar mode was 30% too low."}, "notes": ["The force constants are from frozen waves at 4 distinct wavevectors, on a superlattice that is at least 9 Å across.", "The LO–TO splitting is from Born charges and ε∞ found by perturbation theory with r²SCAN.", "The optical frequencies at Γ are without the shift of the longitudinal modes.", "On a superlattice under 10 Å across the displacements may be off by 5% or more, since it has few of the long waves on which they rest.", "The sums over the modes are given whether or not the crystal survives to each temperature, and leave out anharmonicity and thermal expansion.", "An instability between the calculated wavevectors could be missed, as could a weak one to a uniform strain.", "The Debye temperature is that of a Debye spectrum with the same mean frequency, and can lie far from the usual one, which rests on the sound waves.", "The dispersion's lines are in the reciprocal axes of the conventional cell, and run from Γ up to the wave that doubles the primitive cell. A point with * is interpolated, which is least sure for the lowest branches, and can make a real mode imaginary. At ζ = 0 the longitudinal modes have their shift for that direction. On a superlattice under 10 Å across, a low mode with * can be off by half or more, as one was in our test of HfVGe.", "Wavevectors q are in the reciprocal axes of the conventional cell.", "The values leave out spin–orbit coupling."], "caution": "The crystal's structure or ground state is in some doubt; see the notes after the results.", "values": {"has_imaginary_modes": false, "highest_frequency_cm-1": 271, "optical_frequencies_at_gamma_cm-1": [122, 122, 143, 143, 163, 176, 182, 182, 188, 200, 200, 202, 202, 206, 215, 215, 215, 222], "highest_longitudinal_frequency_at_gamma_cm-1": 271, "frequencies_at_zone_boundary_cm-1": {"q = (0, 0, 3/2)": [61, 61, 78, 78, 107, 128, 160, 160, 169, 184, 184, 190, 198, 198, 202, 202, 207, 215, 215, 235, 269], "q = (1/2, 0, 1/2)": [106, 108, 112, 129, 132, 133, 145, 157, 159, 162, 173, 180, 184, 193, 200, 214, 217, 218, 224, 241, 249], "q = (0, 1/2, 1)": [109, 111, 117, 129, 129, 132, 141, 155, 158, 163, 171, 179, 184, 200, 206, 210, 218, 219, 226, 228, 252]}, "dispersion_cm-1": {"(ζ, 0, 0)": {"ζ = 0": [0, 0, 0, 122, 122, 143, 149, 163, 176, 182, 183, 188, 200, 200, 202, 206, 211, 215, 215, 222, 271], "ζ = 3/8*": [89, 98, 115, 126, 131, 138, 148, 156, 162, 170, 172, 177, 180, 193, 203, 212, 216, 221, 224, 238, 252], "ζ = 3/4*": [78, 79, 103, 111, 135, 146, 147, 152, 166, 174, 175, 178, 181, 182, 199, 209, 211, 223, 226, 235, 268], "ζ = 9/8*": [58, 62, 92, 93, 105, 146, 156, 157, 166, 180, 181, 188, 191, 191, 199, 205, 208, 219, 220, 239, 266], "ζ = 3/2": [109, 111, 117, 129, 129, 132, 141, 155, 158, 163, 171, 179, 184, 200, 206, 210, 218, 219, 226, 228, 252]}, "(ζ, ζ, 0)": {"ζ = 0": [0, 0, 0, 122, 122, 143, 149, 163, 176, 182, 183, 188, 200, 200, 202, 206, 211, 215, 215, 222, 271], "ζ = 1/6*": [68, 85, 117, 121, 129, 135, 149, 157, 167, 171, 174, 179, 187, 193, 202, 209, 213, 217, 229, 233, 257], "ζ = 1/4*": [92, 113, 117, 121, 139, 150, 151, 158, 161, 163, 171, 173, 180, 195, 199, 206, 220, 223, 231, 234, 242], "ζ = 1/3*": [102, 120, 122, 126, 140, 146, 148, 156, 160, 163, 168, 176, 189, 193, 202, 207, 212, 223, 226, 236, 238], "ζ = 1/2": [109, 111, 117, 129, 129, 132, 141, 155, 158, 163, 171, 179, 184, 200, 206, 210, 218, 219, 226, 228, 252]}, "(0, 0, ζ)": {"ζ = 0": [0, 0, 0, 122, 122, 143, 143, 163, 182, 182, 185, 189, 200, 200, 202, 202, 211, 215, 215, 219, 269], "ζ = 3/8*": [17, 17, 32, 115, 115, 148, 148, 162, 180, 182, 182, 192, 200, 200, 202, 202, 206, 215, 215, 225, 268], "ζ = 3/4*": [34, 34, 62, 102, 102, 154, 154, 155, 174, 183, 183, 193, 199, 199, 202, 202, 203, 215, 215, 231, 268], "ζ = 9/8*": [50, 50, 88, 88, 90, 141, 159, 159, 170, 183, 183, 191, 198, 198, 202, 202, 205, 215, 215, 234, 269], "ζ = 3/2": [61, 61, 78, 78, 107, 128, 160, 160, 169, 184, 184, 190, 198, 198, 202, 202, 207, 215, 215, 235, 269]}}, "density_of_states": {"bin_width_cm-1": 20, "percent_of_modes": [0, 0, 1, 2, 4, 9, 10, 13, 16, 13, 14, 12, 4, 2]}, "mean_frequency_cm-1": 172, "mean_frequency_by_element_cm-1": {"Zr": 185, "Ru": 175, "Sb": 153}, "debye_temperature_of_the_mean_frequency_K": 329, "widest_gap_cm-1": 0, "zero_point_energy_meV_per_atom": 31.9, "vibrational_free_energy_meV_per_atom": {"50 K": 32, "100 K": 29, "200 K": 12, "298 K": -16, "600 K": -143, "1000 K": -372}, "vibrational_entropy_J_per_K_mol_atoms": {"50 K": 2.0, "100 K": 9.2, "200 K": 22.4, "298 K": 31.5, "600 K": 48.4, "1000 K": 61.0}, "isochoric_heat_capacity_J_per_K_mol_atoms": {"50 K": 5.5, "100 K": 15.4, "200 K": 21.9, "298 K": 23.5, "600 K": 24.6, "1000 K": 24.8}, "isochoric_specific_heat_at_298_K_J_per_g_K": 0.225, "mean_on_site_force_constant_N_per_m": {"Zr": 196, "Ru": 193, "Sb": 184}, "rms_displacement_along_one_axis_at_298_K_Å": {"Zr": 0.06, "Ru": 0.058, "Sb": 0.061}, "rms_displacement_along_one_axis_at_0_K_Å": {"Zr": 0.033, "Ru": 0.032, "Sb": 0.032}, "rms_displacement_by_axis_at_298_K_Å": {"Zr": {"c": 0.06, "perpendicular to c": 0.06}, "Ru": {"c": 0.059, "perpendicular to c": 0.058}, "Sb": {"c": 0.062, "perpendicular to c": 0.06}}}, "structure": {"cell": {"a": 4.504, "c": 21.958}, "sites": [["Zr", "3a", 0, 0, 0], ["Zr", "3a", 0, 0, 0.4922], ["Ru", "3a", 0, 0, 0.1245], ["Ru", "3a", 0, 0, 0.6185], ["Ru", "3a", 0, 0, 0.8729], ["Sb", "3a", 0, 0, 0.2511], ["Sb", "3a", 0, 0, 0.7433]], "relaxed_in": "r²SCAN", "starting_structure": "a calculated one from the Open Quantum Materials Database"}, "ground_state": {"method": "r²SCAN", "program": "dft", "energy_above_hull_meV_per_atom": 0, "magnetic_order": "none"}, "notes_on_the_results": {"notes": ["The zone's boundary is listed only where a wave doubles the cell. The softest mode there has 54% of its kinetic energy on Ru, 27% on Sb and 18% on Zr, and moves the atoms mostly perpendicular to c.", "The spectrum has no gap wider than 6 cm⁻¹.", "The remaining notes are on the crystal's structure and ground state.", "Without spin–orbit coupling, a narrow gap in r²SCAN of a compound of Sb, Te, Hg or Tl can be too wide as well as too narrow."]}, "run_times": {"this_property": ["r²SCAN single point (7 atoms, 512 k-points): 20 s on 4 vCPUs (AMD EPYC).", "r²SCAN single point, 49 runs: from 17 s (7 atoms, 512 k-points) to 51 s (14 atoms, 256 k-points) on 16 vCPUs (AMD EPYC), summing to 26 min.", "r²SCAN DFPT permittivity and Born charges with their ground state (7 atoms, 196 k-points, further k-points of its own for the field's response): 26 s on 16 vCPUs (AMD EPYC).", "phonopy, phonon spectrum and thermal properties from given force constants (7 atoms): 3 s on 4 vCPUs (AMD EPYC).", "phonopy, phonon density of states from given force constants (7 atoms): 2 s on 4 vCPUs (AMD EPYC).", "phonopy, phonon dispersion from given force constants (7 atoms): 2 s on 4 vCPUs (AMD EPYC).", "Together these used 7.2 vCPU-hours."]}}